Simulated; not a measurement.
{"material": "amorphous SiO₂/largely crystalline HfO₂ with an oxide layer of 50% Yb and 50% Zr, at 3.6×10¹⁴ cations/cm²", "family": "thinner and thicker dipole layers between amorphous silica and largely crystalline hafnia", "design": {"dopant": "Zr", "codopant": "Yb", "share": 50, "cations": 4}, "added_cations_1e14_per_cm2": {"Yb": 1.81, "Zr": 1.81}, "method": "Learned potentials made this structure. NEP89 quenched the two films, and PET-MAD relaxed them, and then, with every mass set to 25 u, melted the middle of the stack at 5000 K, held it at 3200 K for 4.5 ps, cooled it to 1400 K in 9 ps and then to 100 K, and relaxed it. r²SCAN in VASP at 420 eV (PAW, Γ point, dipole correction) then relaxed it for up to 12 steps, towards 0.12 eV/Å. Atoms tagged 0 stayed where the potentials put them, and those tagged 2 moved as one body. A threshold shift is the vacuum step of a blank, which is the same stack with a layer of HfO₂, less this stack's. The learned potential is poor for open 4f shells, so it melted Lu in place of Yb, and only the DFT relaxation tells the two apart. There Yb is trivalent, with its 4f electrons held in the core, so their levels are left out of the gap. Our DFT code has no PAW file of Eu, Gd or Yb with 4f in the core, so VASP calculated these cells. The undoped ones are our DFT code's. The blank's layer has as many cations as this one. What HSE06 adds to the blank is taken from a blank with eight. No cell was tested for whether bonds still join the silica to the hafnia.", "check_against_measurements": "At this dose the method failed its check. With La, Al and Y, mean shifts from the blank were 0.165 V off, where predicting no shift gives 0.166, though the three came out in the measured order. From the stack with no layer, which wasn't the check's zero, they were 0.05 V off. The measured values were interpolated or scaled from other doses, and the other elements and quantities are unchecked at this one. No measured shift was compared for Yb. No measured shift was compared for Zr.", "limits": "There is no silicon channel, gate metal or fixed charge, and the layer was put at the interface by hand. The potentials have no explicit long-range electrostatics. PET-MAD's energies favour large dipoles more than r²SCAN's do, so it probably exaggerates differences between layers. The slab's free faces can set its gap. The melt's height is fixed by an assumed volume for each oxide, which the added thickness mostly repeats.", "note": "This is one small glass. Its step scatters from glass to glass by 0.6 to 1.2 V, depending on the layer, so only the mean of many is a prediction. A state's shares are of its weight inside VASP's PAW spheres, and another division would give other shares.", "zero_of_the_shifts": "The blank only adds HfO₂ to HfO₂, which should shift nothing, yet its vacuum step lies 0.21 ± 0.05 V from that of the stack with no layer, for an unknown cause. So the zero of these shifts is unsure by about that much, and those from the blank were mostly more negative than the measured ones. This layer's mean shift is negative from the blank and positive from the stack with no layer, so the calculation doesn't show which way it moves a threshold.", "threshold_shift_of_all_cells_V": {"mean": -0.121, "standard_error": 0.069, "cells": 128, "mean_from_the_stack_with_no_layer": 0.092}, "r2SCAN": {"vacuum_step_hafnia_less_silica_eV": -1.078, "slab_gap_eV": 4.095, "highest_filled_state_shares": {"O": 0.92, "Si": 0.0, "Hf": 0.08, "Yb": 0.0, "Zr": 0.0}, "lowest_empty_state_shares": {"O": 0.14, "Si": 0.0, "Hf": 0.36, "Yb": 0.02, "Zr": 0.47}, "threshold_shift_V": -1.293, "largest_force_left_eV_per_angstrom": 0.084, "dopants": {"Yb": {"effective_coordination_number": 5.32, "oxygen_bond_angstrom": 2.186, "share_of_its_oxygens_on_Si": 0.18, "share_of_its_oxygens_on_Hf": 0.91}, "Zr": {"effective_coordination_number": 4.23, "oxygen_bond_angstrom": 2.011, "share_of_its_oxygens_on_Si": 0.56, "share_of_its_oxygens_on_Hf": 0.56}}, "Si_O_Si_bridges": 42, "oxygens_on_one_Si": 12, "O_O_bonds": 0}, "structure_from_the_learned_potentials": {"cell_angstrom": [10.5, 10.5, 28.0], "elements": "O O Si O Si Si Si O O O O Si O O O O O O O Si O Si O Si O Si Si O O Si O Si O O O O O Si O O Si O Si Si O O Si O O O O Si Si O O O Si O Si O O O O O O O O Si O Si Si O O O O O Hf O O Hf Hf Hf O O Hf O O O O O Hf O O Hf Hf Hf Hf O O O O O Hf O Hf O O O Hf O O O O O O O Hf Hf Hf Hf Hf O Hf Hf O O O O O O Hf O O Hf O O O Hf O O Hf O O O Yb O O O Zr Yb O O Zr O O", "tags": "10101110010010010110101010010010010000111011101000000100111001110110001011212111111121122221121212111121122121122222111111212111111121111221111111111111111", "positions_angstrom": [[4.397, 3.929, 11.996], [4.858, 1.587, 7.534], [4.986, 6.882, 9.408], [4.294, 5.002, 6.612], [0.801, 3.449, 11.237], [1.939, 0.656, 10.632], [0.336, 8.539, 11.112], [9.667, 4.363, 6.016], [8.791, 8.791, 8.16], [1.099, 2.019, 10.55], [9.619, 6.216, 7.68], [8.195, 3.984, 6.637], [4.166, 5.907, 10.365], [8.882, 0.385, 5.065], [7.023, 5.058, 6.281], [9.882, 3.873, 10.527], [2.601, 3.229, 5.8], [3.306, 1.031, 9.778], [7.643, 2.308, 10.424], [2.325, 1.642, 5.901], [3.305, 6.129, 12.794], [7.65, 1.052, 5.911], [9.673, 8.697, 12.239], [9.894, 7.629, 8.416], [5.025, 10.232, 11.8], [5.708, 5.776, 6.869], [1.197, 8.036, 6.14], [1.597, 7.81, 11.825], [0.794, 8.129, 7.738], [0.125, 5.529, 6.586], [5.708, 8.044, 10.295], [8.999, 10.402, 8.166], [2.305, 1.253, 7.504], [1.01, 9.84, 10.346], [0.942, 1.291, 5.159], [7.701, 0.554, 7.463], [5.988, 5.991, 8.457], [3.509, 1.893, 8.411], [7.334, 10.073, 10.879], [7.788, 10.178, 14.461], [3.39, 5.095, 11.512], [0.524, 9.231, 5.288], [6.157, 9.129, 11.422], [3.794, 10.378, 12.834], [10.059, 8.8, 15.089], [8.339, 3.732, 8.234], [2.512, 7.523, 13.103], [3.242, 3.494, 8.421], [4.696, 9.592, 6.977], [5.389, 7.23, 6.207], [7.774, 2.646, 5.858], [4.857, 0.524, 6.276], [4.173, 8.086, 6.885], [7.406, 4.747, 10.646], [3.883, 7.493, 8.379], [3.593, 0.827, 5.292], [8.377, 3.709, 9.874], [2.444, 0.35, 12.133], [8.237, 5.008, 14.678], [1.544, 5.079, 7.246], [6.196, 0.616, 5.378], [0.907, 3.27, 12.853], [7.065, 7.929, 15.633], [10.191, 7.539, 10.0], [0.556, 6.672, 5.52], [9.281, 0.524, 9.605], [1.956, 4.578, 10.957], [10.387, 0.167, 5.645], [2.803, 8.039, 6.024], [2.924, 4.26, 7.016], [8.322, 0.861, 10.851], [10.269, 0.291, 7.256], [4.962, 2.824, 19.672], [8.315, 0.951, 20.169], [6.046, 4.553, 21.111], [5.588, 1.14, 17.214], [1.771, 6.299, 22.088], [5.042, 6.331, 19.523], [0.541, 8.558, 17.597], [1.601, 2.55, 18.22], [5.512, 6.963, 17.568], [3.817, 1.06, 16.058], [6.934, 5.148, 13.717], [8.54, 8.187, 20.042], [9.456, 1.05, 21.866], [7.373, 3.169, 18.501], [9.166, 3.694, 14.3], [6.044, 1.052, 21.118], [8.242, 2.8, 22.212], [3.101, 8.051, 22.049], [6.934, 6.305, 20.493], [3.694, 8.728, 13.236], [1.916, 7.505, 14.533], [1.771, 9.796, 22.092], [4.047, 8.03, 20.298], [6.935, 2.801, 20.493], [0.672, 3.255, 14.783], [8.24, 6.294, 22.208], [4.484, 6.72, 15.748], [7.795, 4.599, 16.212], [1.361, 4.97, 15.471], [7.367, 6.431, 18.45], [9.458, 4.551, 21.853], [7.564, 1.782, 15.894], [8.394, 1.59, 14.026], [3.097, 1.048, 22.039], [0.02, 2.792, 21.15], [4.586, 2.987, 15.702], [6.935, 9.802, 20.496], [8.538, 4.718, 20.083], [2.668, 6.331, 20.287], [8.24, 9.796, 22.219], [0.019, 6.298, 21.152], [0.018, 9.796, 21.161], [6.044, 8.052, 21.12], [0.731, 4.546, 22.926], [3.86, 4.567, 20.082], [4.092, 1.086, 20.23], [6.912, 10.283, 16.445], [8.835, 4.631, 18.063], [6.283, 3.088, 16.809], [0.692, 0.715, 18.061], [9.456, 8.051, 21.862], [8.754, 8.106, 18.067], [3.099, 4.552, 22.038], [3.715, 8.092, 18.154], [5.056, 9.639, 15.711], [2.492, 9.668, 20.173], [3.998, 0.826, 14.078], [2.44, 2.73, 20.178], [8.584, 8.37, 13.866], [4.967, 9.826, 19.815], [0.731, 1.051, 22.935], [0.124, 10.38, 16.289], [8.811, 9.959, 17.175], [2.861, 4.28, 18.238], [10.418, 3.527, 17.758], [1.77, 2.797, 22.086], [0.73, 8.045, 22.933], [2.111, 2.474, 16.165], [2.244, 9.554, 18.136], [5.364, 4.958, 17.319], [10.282, 1.387, 15.002], [3.218, 0.979, 18.248], [3.447, 4.68, 16.25], [9.109, 1.057, 12.222], [9.649, 6.386, 17.463], [2.226, 10.153, 16.162], [6.366, 3.942, 12.183], [0.461, 6.932, 15.827], [6.759, 8.891, 18.118], [6.592, 8.293, 12.797], [5.342, 8.05, 14.599], [6.806, 2.355, 13.139], [9.126, 6.375, 14.517]]}, "structure_after_r2SCAN": {"cell_angstrom": [10.5, 10.5, 28.0], "elements": "O O Si O Si Si Si O O O O Si O O O O O O O Si O Si O Si O Si Si O O Si O Si O O O O O Si O O Si O Si Si O O Si O O O O Si Si O O O Si O Si O O O O O O O O Si O Si Si O O O O O Hf O O Hf Hf Hf O O Hf O O O O O Hf O O Hf Hf Hf Hf O O O O O Hf O Hf O O O Hf O O O O O O O Hf Hf Hf Hf Hf O Hf Hf O O O O O O Hf O O Hf O O O Hf O O Hf O O O Yb O O O Zr Yb O O Zr O O", "tags": "10101110010010010110101010010010010000111011101000000100111001110110001011212111111121122221121212111121122121122222111111212111111121111221111111111111111", "positions_angstrom": [[4.387, 3.837, 11.896], [4.858, 1.587, 7.534], [4.988, 6.878, 9.407], [4.294, 5.002, 6.612], [0.81, 3.409, 11.215], [1.92, 0.596, 10.597], [0.34, 8.497, 11.089], [9.667, 4.363, 6.016], [8.791, 8.791, 8.16], [1.094, 1.968, 10.554], [9.619, 6.216, 7.68], [8.195, 3.984, 6.637], [4.178, 5.91, 10.374], [8.882, 0.385, 5.065], [7.023, 5.058, 6.281], [9.897, 3.843, 10.506], [2.601, 3.229, 5.8], [3.298, 1.011, 9.766], [7.626, 2.342, 10.462], [2.325, 1.642, 5.901], [3.274, 6.03, 12.776], [7.65, 1.052, 5.911], [9.707, 8.654, 12.248], [9.894, 7.629, 8.416], [4.989, 10.152, 11.817], [5.708, 5.776, 6.869], [1.197, 8.036, 6.14], [1.639, 7.756, 11.719], [0.794, 8.129, 7.738], [0.125, 5.529, 6.586], [5.731, 8.044, 10.26], [8.999, 10.402, 8.166], [2.305, 1.253, 7.504], [0.964, 9.802, 10.28], [0.942, 1.291, 5.159], [7.701, 0.554, 7.463], [5.988, 5.991, 8.457], [3.509, 1.893, 8.411], [7.307, 10.096, 10.895], [7.753, 10.084, 14.432], [3.393, 5.036, 11.469], [0.524, 9.231, 5.288], [6.159, 9.102, 11.416], [3.738, 10.273, 12.826], [9.974, 8.702, 15.096], [8.339, 3.732, 8.234], [2.471, 7.43, 13.047], [3.242, 3.494, 8.421], [4.696, 9.592, 6.977], [5.389, 7.23, 6.207], [7.774, 2.646, 5.858], [4.857, 0.524, 6.276], [4.173, 8.086, 6.885], [7.43, 4.776, 10.636], [3.883, 7.493, 8.379], [3.593, 0.827, 5.292], [8.39, 3.731, 9.869], [2.399, 0.21, 12.086], [8.16, 4.915, 14.612], [1.544, 5.079, 7.246], [6.196, 0.616, 5.378], [0.905, 3.246, 12.832], [7.023, 7.838, 15.63], [10.162, 7.502, 9.994], [0.556, 6.672, 5.52], [9.244, 0.558, 9.595], [1.962, 4.529, 10.904], [10.387, 0.167, 5.645], [2.803, 8.039, 6.024], [2.924, 4.26, 7.016], [8.308, 0.872, 10.864], [10.269, 0.291, 7.256], [4.833, 2.726, 19.584], [8.168, 0.853, 20.076], [5.903, 4.451, 21.007], [5.489, 1.061, 17.169], [1.628, 6.198, 21.984], [4.905, 6.23, 19.444], [0.448, 8.468, 17.544], [1.492, 2.462, 18.152], [5.378, 6.854, 17.504], [3.722, 0.972, 16.024], [6.871, 5.036, 13.633], [8.404, 8.074, 19.944], [9.314, 0.949, 21.762], [7.263, 3.087, 18.426], [9.11, 3.612, 14.25], [5.902, 0.951, 21.014], [8.1, 2.699, 22.108], [2.958, 7.949, 21.945], [6.791, 6.204, 20.389], [3.656, 8.624, 13.234], [1.75, 7.41, 14.418], [1.629, 9.695, 21.987], [3.916, 7.932, 20.22], [6.792, 2.7, 20.389], [0.595, 3.175, 14.74], [8.098, 6.193, 22.104], [4.406, 6.642, 15.673], [7.696, 4.5, 16.14], [1.254, 4.886, 15.447], [7.223, 6.347, 18.362], [9.315, 4.45, 21.749], [7.466, 1.686, 15.856], [8.325, 1.496, 14.022], [2.954, 0.947, 21.935], [-0.123, 2.691, 21.046], [4.494, 2.88, 15.647], [6.792, 9.701, 20.392], [8.402, 4.64, 19.989], [2.537, 6.225, 20.202], [8.097, 9.695, 22.115], [-0.124, 6.197, 21.048], [-0.124, 9.695, 21.057], [5.901, 7.951, 21.016], [0.589, 4.444, 22.822], [3.737, 4.468, 20.003], [3.961, 0.992, 20.148], [6.826, 10.215, 16.405], [8.727, 4.54, 17.989], [6.179, 2.993, 16.754], [0.594, 0.631, 18.004], [9.314, 7.949, 21.758], [8.602, 8.007, 17.97], [2.956, 4.451, 21.934], [3.609, 8.0, 18.079], [5.01, 9.562, 15.635], [2.354, 9.56, 20.085], [3.895, 0.744, 14.057], [2.316, 2.623, 20.091], [8.569, 8.289, 13.827], [4.817, 9.726, 19.758], [0.588, 0.949, 22.831], [0.019, 10.303, 16.258], [8.71, 9.867, 17.126], [2.757, 4.174, 18.165], [10.307, 3.439, 17.699], [1.627, 2.696, 21.982], [0.587, 7.944, 22.829], [2.031, 2.409, 16.112], [2.137, 9.454, 18.063], [5.246, 4.858, 17.247], [10.202, 1.324, 14.991], [3.11, 0.882, 18.173], [3.348, 4.563, 16.182], [9.113, 1.048, 12.224], [9.523, 6.289, 17.409], [2.12, 10.08, 16.107], [6.361, 3.816, 12.087], [0.372, 6.843, 15.806], [6.639, 8.836, 18.085], [6.603, 8.234, 12.762], [5.326, 7.956, 14.55], [6.762, 2.243, 13.103], [9.041, 6.292, 14.471]]}, "run_times": ["melt and quench of 2 cells with the learned potential PET-MAD, 64 runs (155 atoms): 2,494 to 3,785 s each on 4 vCPUs (AMD EPYC, Intel Xeon).", "r²SCAN relaxation in VASP, 128 runs (155 atoms): 905 to 5,719 s each on 16 vCPUs (AMD EPYC, Intel Xeon).", "HSE06 single point in VASP, 4 runs (155 atoms): 1,157 to 1,692 s each on 16 vCPUs (AMD EPYC, Intel Xeon)."]}